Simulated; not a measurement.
{"formula": "YbOBr", "space_group": "P4/nmm", "property": "lattice thermal conductivity", "of": {"temperature_K": 600}, "method": {"name": "the phonons' Boltzmann equation with three-phonon, four-phonon and isotope scattering but none by spins, and wave-like tunnelling between branches, on forces from r²SCAN+rVV10", "program": "The DFT code, phono3py 4.13 and FourPhonon 1.3, with our own scripts for the force constants", "known_error": "In our test of r²SCAN+rVV10 near 300 K on 14 crystals of layers or chains, and none of molecules, it was typically a factor of 1.4 from the measured value, and mostly too high. None of those was a metal or a magnet, or held hydrogen."}, "notes": ["The conductivity is a mean over directions, for the perfect lattice as it is at 0 K, whether or not that survives to this temperature.", "The force constants were fitted to the forces in 108 randomly displaced supercells, without the long-range forces of Born charges, for which the crystal's gap in r²SCAN+rVV10 is too narrow.", "Across weak bonds the value is the least sure: in three layered crystals, other random supercells moved it by 11 to 24%, and the ratio of the best direction to the worst by up to 37%.", "The forces are those of the ferromagnetic state that was calculated, at 0 K. Heat that the spins carry is left out, and so is their scattering of phonons. That scattering would lower the lattice's part, above all where the spins are disordered. In our test at 300 K, MnF₂, MnO and MnTe, and NiO and Fe₂O₃ with a U, came out at 0.7 to 1.4 times their measured conductivities, but Cr₂O₃ at 3.4 times.", "The strongest bonds set the cubic forces' share, which says little of a loosely held atom.", "The carriers' medians are weighted by the heat that each mode carries, and that of the free path needn't be the product of the other two. These medians follow whichever modes still carry the heat, so more scattering can raise them.", "The carriers' speed along a direction is only its part that way, and the figures that name no direction are of the mean.", "Branches are counted from the lowest at each wavevector.", "The phonons' mesh has 2,023 wavevectors, and a listed mode's share of the heat is that of all its equivalent wavevectors together. The modes nearest Γ also stand for the longer waves that the mesh misses, so their shares, and those of the lowest frequencies, depend on the mesh. The four-phonon rates are sampled at random, so the lifetime and share of a mode that is scattered mostly that way can be far off.", "Tunnelling between branches is in the conductivity, and is left out of the shares of the heat and of the medians.", "The heat capacity and the diffusivity too are the vibrations' alone.", "Wavevectors q are in the reciprocal axes of the conventional cell.", "The values leave out spin–orbit coupling.", "The remaining notes are on the crystal's structure and ground state.", "r²SCAN binds trivalent Yb too weakly, by about 0.6 eV for each Yb atom beyond its usual error, and divalent YbCl₂ by 0.4, in our tests against measurement. It also puts Yb's filled 4f levels too high, which narrows the gap of a compound of divalent Yb or closes it.", "The ground state's two gaps alone don't show whether spin–orbit coupling has inverted the bands.", "Beside the open 4f shell of trivalent Ce, Eu or Yb, the gap in r²SCAN+rVV10 usually opens at the 4f levels, and was 4 to 8 times too narrow in our tests on five oxides.", "r²SCAN+rVV10 can choose the wrong magnetic order, or give one to a crystal that really has none."], "caution": "Some of these results are doubtful; see the notes after them.", "values": {"conductivity_W_per_m_K": 2.8, "conductivity_by_axis_W_per_m_K": {"a": 4.1, "b": 4.1, "c": 0.34}, "isotopically_pure_conductivity_W_per_m_K": 2.8, "conductivity_in_100_nm_grains_W_per_m_K": 2.5, "conductivity_by_axis_within_one_100_nm_grain_W_per_m_K": {"a": 3.6, "b": 3.6, "c": 0.27}, "frequency_below_which_heat_is_carried_in_100_nm_grains_cm-1": {"50%": 87, "90%": 465}, "percent_of_heat_by_the_lowest_three_branches_in_100_nm_grains": 48, "lattice_thermal_diffusivity_mm2_per_s": 1.4, "isochoric_heat_capacity_MJ_per_m3_K": 2.05, "heat_carriers": {"median_free_path_nm": 3.8, "median_speed_km_per_s": 2.2, "median_lifetime_ps": 2.2, "percent_of_heat_capacity_that_carries_half_the_heat": 8.1}, "heat_carriers_along_the_best_direction": {"median_speed_km_per_s": 1.9, "median_lifetime_ps": 2.2, "percent_of_heat_capacity_that_carries_half_the_heat": 4.9}, "heat_carriers_along_the_worst_direction": {"median_speed_km_per_s": 0.83, "median_lifetime_ps": 16, "percent_of_heat_capacity_that_carries_half_the_heat": 0.15}, "frequency_below_which_heat_is_carried_cm-1": {"50%": 79, "90%": 457}, "percent_of_heat_by_frequency_cm-1": {"0 to 100": 62, "100 to 200": 12, "200 to 300": 0, "300 to 400": 4, "400 to 500": 17, "500 to 600": 5}, "percent_of_heat_by_branch": {"1": 14, "2": 18, "3": 22, "4": 5, "5": 5, "6": 3, "7 to 18": 34}, "modes_that_carry_the_most_heat": [{"branch": 3, "at": "q = (1/17, 0, 1/7)", "equivalent_wavevectors": 8, "frequency_cm-1": 25, "speed_km_per_s": 4.1, "lifetime_ps": 16, "percent_of_heat": 2.3}, {"branch": 3, "at": "q = (1/17, 0, 0)", "equivalent_wavevectors": 4, "frequency_cm-1": 24, "speed_km_per_s": 4.4, "lifetime_ps": 24, "percent_of_heat": 2.2}, {"branch": 2, "at": "q = (1/17, 1/17, 1/7)", "equivalent_wavevectors": 8, "frequency_cm-1": 23, "speed_km_per_s": 2.7, "lifetime_ps": 22, "percent_of_heat": 1.2}, {"branch": 2, "at": "q = (1/17, 1/17, 0)", "equivalent_wavevectors": 4, "frequency_cm-1": 21, "speed_km_per_s": 2.8, "lifetime_ps": 33, "percent_of_heat": 1.1}, {"branch": 3, "at": "q = (1/17, 1/17, 1/7)", "equivalent_wavevectors": 8, "frequency_cm-1": 32, "speed_km_per_s": 3.7, "lifetime_ps": 10, "percent_of_heat": 1.1}, {"branch": 2, "at": "q = (2/17, 1/17, 1/7)", "equivalent_wavevectors": 16, "frequency_cm-1": 32, "speed_km_per_s": 2.6, "lifetime_ps": 12, "percent_of_heat": 1.0}, {"branch": 2, "at": "q = (1/17, 0, 1/7)", "equivalent_wavevectors": 8, "frequency_cm-1": 15, "speed_km_per_s": 2.2, "lifetime_ps": 24, "percent_of_heat": 1.0}, {"branch": 2, "at": "q = (1/17, 0, 0)", "equivalent_wavevectors": 4, "frequency_cm-1": 13, "speed_km_per_s": 2.4, "lifetime_ps": 36, "percent_of_heat": 1.0}], "heat_capacity_weighted_anharmonic_linewidth_percent_of_frequency": 3.9, "cubic_forces_at_classical_thermal_displacements_percent_of_harmonic": 21, "four_phonon_percent_of_heat_carrying_phonons_scattering": 20, "tunnelling_percent_of_conductivity": 5}, "structure": {"origin_choice": 2, "cell": {"a": 3.746, "c": 8.318}, "sites": [["Yb", "2c", 0.25, 0.25, 0.1362], ["O", "2a", 0.75, 0.25, 0], ["Br", "2c", 0.25, 0.25, 0.6687]], "relaxed_in": "r²SCAN+rVV10", "starting_structure": "a measured one from the Crystallography Open Database"}, "ground_state": {"method": "r²SCAN+rVV10", "program": "dft", "energy_above_hull_meV_per_atom": 5, "magnetic_order": "ferromagnetic", "kind_of_order_is_decided_in_this_method": false}, "notes_on_the_results": {"notes": ["The conductivity would be 38% higher without four-phonon scattering, and 8% lower in the relaxation-time approximation.", "Our own correction for the longest sound waves, which phono3py's mesh samples poorly, gives 5% of the conductivity.", "The grains' walls are taken to scatter every phonon. The conductivity in grains includes 0.15 W/(m K) of tunnelling, which was calculated again with the walls' scattering added to the modes' widths. The values by axis within one grain include tunnelling.", "Tunnelling isn't calculated again for the mean values without four-phonon scattering and with one isotope of each element, but is held at 0.15 W/(m K).", "By the fitted force constants, the lowest optical mode at Γ is 66 cm⁻¹, moving the atoms mostly perpendicular to c, with 70% of its kinetic energy on Br and 29% on Yb; and the lowest mode of the waves that double the cell, at Z, is 20 cm⁻¹, moving the atoms mostly perpendicular to c, with 77% of its kinetic energy on Yb and 16% on Br. Under 40 cm⁻¹ the fit can be off by tens of cm⁻¹, and can hide a weak instability. A mode can be low because its atoms are heavy, so these shares needn't show which atom is held most loosely.", "In its harmonic spectrum, by frozen waves, a mode at Γ or on the zone's boundary is too soft, beside the calculation's noise, to be sure of its frequency or that it's real.", "The remaining notes are on the crystal's structure and ground state.", "The crystal lies 5 meV per atom above another structure of this formula, one built by analogy with a form of YbOCl, in space group R-3m.", "The magnetic order is undecided, since the lowest states are too close to rank with confidence."]}, "run_times": {"this_property": ["Drawing of randomly displaced supercells: 1 s on 4 vCPUs (AMD EPYC).", "r²SCAN+rVV10 single point, 112 runs (spin-polarised): from 23 s (18 atoms, 45 k-points) to 2.0 min (30 atoms, 4×4×4 k-mesh) on 16 vCPUs, summing to 1.7 h.", "phono3py and FourPhonon, phonon Boltzmann transport with three-phonon scattering and randomly sampled four-phonon processes, after a fit of force constants to given forces (6 atoms, 2,023 three-phonon q-points): 4.5 min on 16 vCPUs (AMD EPYC).", "Together these used 28 vCPU-hours."]}}